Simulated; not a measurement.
{"molecule": "Zr(SH)3", "what": "The cross section and rate for the ionisation of tris(sulfanyl)zirconium by electrons, with its polarisability, in the gas", "formula": "H3S3Zr", "ligands": {"SH": "sulfanyl"}, "about": "Each species is calculated as one molecule in vacuum, in its lowest form found. Molecules are chosen to fill series, and some have never been made.", "series": ["The ions of M(SH)3, in the gas", "The ions of ZrX3, in the gas", "The ions of Zr(SH)ₙ, in the gas"], "method": {"structure": "The lowest form found of the neutral, a doublet, from starts that the learned potential OrbMol-v2 proposed. It was relaxed in ωB97X-D3(BJ), in PySCF.", "cross_section": "The binary-encounter-Bethe (BEB) model of Kim and Rudd (Phys. Rev. A 50, 3954), a formula with no fitted constant, on the binding and kinetic energies of Hartree–Fock orbitals from PySCF 2.15.1. Those are in def2-TZVP. The level with the largest share (98%) of the orbital that ωB97X-D3(BJ)'s ion lacks is moved to ωB97M-V's vertical ionisation energy, as is any that lies above that, and the others keep Hartree–Fock's energies, which are often too deep. The rates depend strongly on those levels, so they're rougher than the peak. It's the total over all the ions that a collision gives, but leaves out excitation followed by autoionisation. Orbitals of like energies are listed together. Atoms beyond Ne have that basis uncontracted, and SBKJC core potentials, after Huo and Kim (Chem. Phys. Lett. 319, 576). Ionisation from those cores is left out.", "on_G₀W₀'s_levels": "The same sum, on ωB97X-D3(BJ)'s orbitals in that basis, with their binding energies from PySCF's G₀W₀ (density-fitted, by analytic continuation), and with no level moved. Each estimates a band of the photoelectron spectrum, without spin–orbit coupling, though beyond about 20 eV a real band often breaks up into satellites. Levels that DFT puts deeper than 40 eV only keep DFT's energies, and are marked so. A level's make-up is Löwdin's, in the free atoms' orbitals. Each spin has levels of its own, which only roughly stand for the ion's multiplets.", "dipole_and_polarisability": "ωB97M-V without its VV10 term, in PySCF, with all electrons in x2c-TZVPPall and diffuse functions. The polarisability is the electronic part alone, from the dipole in small static fields."}, "checks_against_measurements": ["On 1 measured peak cross section of a transition metal's compound, BEB on Hartree–Fock's levels is off by 0.30 Å² (2.0%), but that is too few to judge. BEB on G₀W₀'s levels is off by 9.7%.", "The rates, and the cross sections away from the peak, aren't checked.", "On 23 measured first photoelectron bands of transition metals' compounds (mostly closed shells), G₀W₀ is off by a mean of 0.25 eV (2.6%) and at most 0.7 eV, which passes the limit of 5% that was set beforehand. Their deeper levels aren't checked.", "On 16 measured polarisabilities (of hydrides, halides, three metallocenes and OsO4), ωB97M-V is off by a mean of 0.31 Å³ (3.6%), which passes the limit of 6% that was set beforehand, as do its trends. It had no case like this one, so this counts as unchecked."], "vertical_ionisation_energy_eV": {"ωB97M-V": 7.37, "PBE0-D3(BJ)": 7.33, "r²SCAN-D4": 7.3, "B2GP-PLYP-D3(BJ)": 7.27, "CCSD(T)": 7.35}, "Hartree–Fock_orbitals_[binding_eV,kinetic_eV,electrons]": [[9.0, 29.9, 1, "moved to the ionisation energy"], [10.7, 17.6, 6], [11.6, 22.1, 4], [12.3, 20.5, 2], [15.0, 18.3, 6], [25.8, 13.1, 5], [26.2, 12.1, 1], [41.0, 42.0, 1], [42.2, 40.3, 3], [43.0, 40.4, 2], [69.6, 27.7, 2]], "BEB_cross_section_Å²": {"8 eV": 0.0888, "10 eV": 0.379, "12 eV": 1.35, "15 eV": 3.95, "20 eV": 8.15, "30 eV": 12.9, "50 eV": 16.0, "70 eV": 16.2, "100 eV": 15.2, "200 eV": 11.4, "500 eV": 6.45, "1000 eV": 3.85}, "its_peak": {"eV": 62, "Å²": 16.3}, "BEB_rate_coefficient_for_Maxwellian_electrons_m³_per_s": {"kT = 2 eV": {"value": 8.1e-16, "with_the_methods'_highest_and_lowest_ionisation_energies": [8.1e-16, 8.3e-16]}, "kT = 3 eV": {"value": 5.4e-15, "with_the_methods'_highest_and_lowest_ionisation_energies": [5.4e-15, 5.5e-15]}, "kT = 5 eV": {"value": 3e-14, "with_the_methods'_highest_and_lowest_ionisation_energies": [3e-14, 3e-14]}, "kT = 10 eV": {"value": 1.4e-13, "with_the_methods'_highest_and_lowest_ionisation_energies": [1.4e-13, 1.4e-13]}}, "on_G₀W₀'s_levels": {"G₀W₀_levels_[binding_eV,kinetic_eV,electrons,make-up]": [[7.5, 29.6, 1, "72% Zr 4d, 21% Zr 5s"], [10.2, 18.2, 6, "91% S 3p"], [10.9, 22.7, 4, "80% S 3p"], [11.5, 20.3, 2, "80% S 3p"], [14.2, 18.4, 6, "56% S 3p, 25% H 1s"], [22.0, 13.1, 6, "71% S 3s"], [37.1, 40.6, 3, "98% Zr 4p"], [37.6, 40.5, 3, "98% Zr 4p"], [61.5, 27.8, 2, "98% Zr 4s", "DFT's"]], "BEB_cross_section_Å²": {"8 eV": 0.0688, "10 eV": 0.352, "12 eV": 1.87, "15 eV": 4.89, "20 eV": 9.38, "30 eV": 14.6, "50 eV": 17.9, "70 eV": 18.0, "100 eV": 16.7, "200 eV": 12.5, "500 eV": 6.99, "1000 eV": 4.16}, "its_peak": {"eV": 60, "Å²": 18.1}, "BEB_rate_coefficient_for_Maxwellian_electrons_m³_per_s": {"kT = 2 eV": 9.7e-16, "kT = 3 eV": 6.5e-15, "kT = 5 eV": 3.5e-14, "kT = 10 eV": 1.6e-13}, "agreement": "Its first level, at 7.49 eV, is 2% above ωB97M-V's vertical ionisation energy. Its peak is 11% above that on Hartree–Fock's levels, and its rate at kT = 3 eV is 20% above theirs."}, "in_ωB97M-V": {"dipole_moment_D": 0.96, "mean_polarisability_Å³": 17.0}, "atoms_in_ωB97X-D3(BJ)_Å": "Zr 0.000 0.000 0.000; S -1.640 1.433 -1.010; H -2.325 0.258 -0.952; S 0.224 -0.114 2.408; H 1.198 -1.026 2.225; S 1.688 -1.037 -1.397; H 1.185 -0.392 -2.465", "run_times": ["ωB97X-D3(BJ) relaxations of a neutral species, with its vibrations, and its single points in four functionals and with spin–orbit coupling, and its ions at that structure, its Hartree–Fock orbitals and its dipole in small fields, in PySCF (7 atoms): 798 s on 4 vCPUs (AMD EPYC).", "ωB97X-D3(BJ) single points of a neutral and its cation, with the neutral's Hartree–Fock orbitals and G0W0 levels, in PySCF (7 atoms): 85 s on 4 vCPUs (Intel Xeon)."]}